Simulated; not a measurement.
{"formula": "Ag2InGaTe4", "space_group": "I-4", "property": "point defect", "of": {"defect": "Ga on In's site"}, "method": {"name": "r²SCAN+rVV10 supercell at one k-point, searched from several starting structures in PBEsol, corrected for its size, and set against HSE06's band edges", "program": "VASP 6.6.1, with our DFT code for the band edges and the permittivity, and pydefect 0.10.1 for the correction", "known_error": "This sort of defect wasn't checked systematically, but donors' levels deeper than 0.1 eV were 0.4 eV from measured ones on average, and anion vacancies' 0.6 eV; formation energies were 0.5 eV off for Schottky and Frenkel pairs, nearly all in halides, and a like calculation of neutral oxygen vacancies was 0.8 eV off."}, "notes": ["Charges from +2 to −2 were calculated, in a supercell of 48 atoms whose images lie 11.9 Å apart. There, at one mean-value k-point, away from Γ, VASP relaxed 15 defect structures with PBEsol, and then, with r²SCAN+rVV10, the best at each charge that the defect held. A relaxation stops, often at its first step in the second functional, once it is predicted to gain under 4 meV more in the first or 8 meV in the second, and that gain is counted. One that runs out of steps may have up to 50 meV left. The size correction (after Kumagai and Oba) uses a static permittivity of 11.9 to 12.5 by axis.", "An electron that might trap itself beside it wasn't sought. Only the nearest neighbours are listed, so longer bonds may be left out.", "The remaining notes are on the crystal's structure and ground state.", "r²SCAN+rVV10 puts Cu's and Ag's filled d levels too high, so such a compound's gap is typically 0.6 to 1.1 eV too narrow, and can close.", "With spin–orbit coupling a gap in r²SCAN+rVV10 is usually too narrow, so it needn't be nearer the real one than the gap without."], "caution": "Some of these results are doubtful; see the notes after them.", "structure": {"cell": {"a": 6.398, "c": 12.418}, "sites": [["Ag", "2a", 0, 0, 0], ["Ag", "2c", 0, 0.5, 0.25], ["In", "2b", 0, 0, 0.5], ["Ga", "2d", 0, 0.5, 0.75], ["Te", "8g", 0.2373, 0.2573, 0.8697]], "relaxed_in": "r²SCAN+rVV10", "starting_structure": "a calculated one from the Materials Project"}, "values": {"host_band_gap_eV": 1.13, "stable_charges": [0], "transition_levels": [], "formation_energy_with_fermi_level_at_valence_band_top_eV": {"0": 0.04}, "formation_energy_with_fermi_level_in_mid_gap_eV": 0.04, "growth_for_these_energies": {"favours_the_defect": "most", "chemical_potentials_from_elements_at_0_K_eV": {"Ga": -0.46, "In": -0.56}, "in_equilibrium_with": ["solid AgGaTe₂ from the Materials Project", "solid AgInTe₂ from the Materials Project"]}}, "ground_state": {"method": "r²SCAN+rVV10", "program": "our DFT code", "energy_above_hull_meV_per_atom": 2, "magnetic_order": "none"}, "notes_on_the_results": {"notes": ["Aligned by the mean electrostatic potential, HSE06's valence-band top lies 0.27 eV below r²SCAN+rVV10's, and its conduction-band bottom 0.20 eV above r²SCAN+rVV10's, whose gap is 0.67 eV with the supercell's settings. These values leave out spin–orbit coupling, which narrows the ground state's gap by 0.19 eV. Unless it is said below, a deep level stays put while those edges move, so its depth changes by that edge's shift.", "The defect is neutral at every Fermi level, with no level in the gap.", "At a charge of 0, it has 4 Te at 2.65 Å, where In had 4 Te at 2.80 Å.", "These energies put the crystal 2 meV per atom above its competing phases of other formulas, which is within the functional's error, so it is taken as level with them, which narrows the chemical potentials' range or fixes them.", "With the Fermi level at the valence-band top, the formation energy is 4.12 eV at a charge of −2. By these runs that charge is never stable, and in a larger cell the defect may not keep it."]}, "run_times": {"this_property": ["Our DFT code, r²SCAN single point, 2 runs (8 atoms): 10 s (36 k-points) and 18 s (144 k-points) on 4 vCPUs (AMD EPYC).", "Our DFT code, r²SCAN single point with band energies, 3 runs (8 atoms): from 9 s (75 k-points, bands at 4 k-points) to 27 s (5×5×5 k-mesh, bands at 80 k-points) on 4 vCPUs (AMD EPYC), summing to 49 s.", "Our DFT code, HSE06 single point, 2 runs (8 atoms, 75 k-points): 35 to 38 s each on 16 vCPUs (AMD EPYC).", "Our DFT code, r²SCAN DFPT Γ-point phonons, permittivity and Born charges with their ground state (8 atoms, 144 k-points, further k-points of its own for the field's response): 1.9 min on 16 vCPUs (AMD EPYC).", "pydefect, finite-size charge corrections, 13 runs: 2 to 3 s each on 4 vCPUs (AMD EPYC), summing to 35 s.", "Its runs, timed or not, include those on the perfect crystal, and any on an element, but not those behind its hull of competing phases."]}}